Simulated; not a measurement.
{"formula": "Mg2Rh6C", "space_group": "Fm-3m", "property": "electric field gradients and quadrupole couplings", "method": {"name": "r²SCAN", "program": "dft", "known_error": "In our tests on 74 crystals, 83 quadrupole couplings of various elements lay typically 10% from the measured ones, and within 25% four times in five, though small ones can be far off."}, "notes": ["The gradients are for atoms at rest. Vzz is the tensor's principal value of largest size."], "structure": {"cell": {"a": 7.86}, "sites": [["Mg", "8c", 0.25, 0.25, 0.25], ["Rh", "24e", 0.2567, 0, 0], ["C", "4a", 0, 0, 0]], "relaxed_in": "r²SCAN", "starting_structure": "a calculated one from the Alexandria database"}, "values": {"sites": {"Mg": {"Vzz_1e21_V_per_m2": 0.0}, "Rh": {"Vzz_1e21_V_per_m2": -3.77, "asymmetry": 0.0, "Vzz_axis": "along ⟨100⟩ (towards a neighbouring C)"}, "C": {"Vzz_1e21_V_per_m2": 0.0}}}, "ground_state": {"method": "r²SCAN", "program": "dft", "energy_above_hull_meV_per_atom": 0, "magnetic_order": "none"}, "notes_on_the_results": {"notes": ["Among the atoms of Rh, Vzz lies along 3 different directions.", "By Löwdin's projections, Rh's d orbitals hold 8.35 electrons, and dxy + dx²−y² − (dxz + dyz)/2 − dz² is +0.38, with z along the axis of Vzz. These counts move charge from anions to cations, so they compare only between sites with like neighbours, and to about 0.03 electron. A positive imbalance makes Vzz more positive, but uneven p orbitals, which aren't counted, often outweigh it."]}, "run_times": {"this_property": ["r²SCAN single point with electric field gradients, 2 runs (9 atoms): 15 s (12×12×12 k-mesh) and 19 s (15×15×15 k-mesh) on 4 vCPUs (AMD EPYC).", "r²SCAN single point (9 atoms, 9×9×9 k-mesh): 14 s on 4 vCPUs (Intel Xeon).", "Together these used 3.2 vCPU-minutes."]}}